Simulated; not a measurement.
{"formula": "BaMnV2O8", "space_group": "P-3", "property": "band gap", "method": {"name": "HSE06, without phonons or spin–orbit coupling", "program": "dft", "known_error": "In our tests on 44 magnetic insulators of 3d metals, HSE06 missed the measured gap, mostly an edge of absorption, by 0.7 eV on average, and was usually too wide."}, "notes": ["The least direct gap is taken within one spin.", "HSE06's band edges were sought on its k-mesh, at points where the ground state's bands lie at or near their edges, and where its own levels pointed to a narrower gap. So a place that symmetry doesn't fix is usually taken from those bands, and is only rough.", "Excitations within a partly filled d shell can absorb light far below this gap.", "Coordinates of k are in the reciprocal axes of the conventional cell.", "The remaining notes are on the crystal's structure and ground state.", "r²SCAN+U can choose the wrong magnetic order, or give one to a crystal that really has none."], "caution": "The crystal's structure or ground state is in some doubt; see the notes after the results.", "values": {"band_gap_eV": 3.67, "gap_type": "between opposite spins", "valence_top_at": "M", "conduction_bottom_at": "near k = (0.3, −0.13, 0.26)", "least_direct_gap_eV": 3.77, "least_direct_gap_at": "near k = (0.43, −0.26, 0.14)", "sizes_of_the_largest_moments_within_atomic_spheres_μB": {"Mn": 2.58}}, "structure": {"cell": {"a": 5.183, "c": 7.239}, "sites": [["Ba", "1a", 0, 0, 0], ["Mn", "1b", 0, 0, 0.5], ["V", "2d", "1/3", "2/3", 0.2813], ["O", "2d", "1/3", "2/3", 0.0528], ["O", "6g", 0.0571, 0.3134, 0.344]], "relaxed_in": "r²SCAN+U (U = 1.7 eV on Mn and 1 eV on V)", "starting_structure": "a calculated one from the Alexandria database"}, "ground_state": {"method": "r²SCAN+U", "program": "dft", "energy_above_hull_meV_per_atom": 5, "band_gap_eV": 2.59, "magnetic_order": "ferromagnetic", "kind_of_order_is_decided_in_this_method": false}, "notes_on_the_results": {"notes": ["The valence top is in the minority spin, and the conduction bottom in the other.", "The remaining notes are on the crystal's structure and ground state.", "The magnetic order is undecided, since the lowest states are too close to rank with confidence."]}, "run_times": {"this_property": ["HSE06 single point with band energies (12 atoms, 48 k-points, bands at 4 k-points, spin-polarised): 40 s on 16 vCPUs (AMD EPYC)."]}}